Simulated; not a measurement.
{"formula": "LiTlNpF6", "space_group": "P-31c", "property": "magnetic ground state among collinear orders", "method": {"name": "r²SCAN+U (U = 1 eV on Np)", "program": "dft", "known_error": "Our tests don't give its error for the magnetic order of a compound of Np or Pu, and it can choose the wrong order, or give one to a crystal that really has none."}, "notes": ["The moments are spins alone, and a site's is that within a sphere whose radius is about 0.4 of its atom's shortest bond.", "The values with spin–orbit coupling rest on a further run, with no atom moved and the spins started along c. All the others leave it out. A small change in an actinide's spin doesn't show that the coupling matters little.", "The moments on neptunium are the spins alone, without the orbital moment, which opposes the spin and is usually as large or larger. The real moments on neptunium, and their order, may be quite different, or they may vanish.", "This is the lowest state found from seven collinear starts.", "With spin–orbit coupling a gap in r²SCAN+U is usually too narrow, so it needn't be nearer the real one than the gap without."], "caution": "Some of these results are doubtful; see the notes after them.", "structure": {"cell": {"a": 5.615, "c": 12.063}, "sites": [["Li", "2c", "1/3", "2/3", 0.25], ["Tl", "2b", 0, 0, 0], ["Np", "2d", "2/3", "1/3", 0.25], ["F", "12i", 0.0154, 0.3803, 0.1542]], "relaxed_in": "r²SCAN+U (U = 1 eV on Np)", "starting_structure": "a calculated one from the Alexandria database"}, "values": {"magnetic_order": "ferromagnetic", "kind_of_order_is_decided_in_this_method": false, "net_moment_μB_per_formula_unit": 3.0, "magnetisation_T": 0.21, "site_moments_μB": {"Np": 2.58}, "with_spin_orbit": {"sizes_of_spin_moments_μB": {"Np": 2.45}, "net_spin_moment_μB_per_formula_unit": 2.87}, "without_it_on_the_same_k_points": {"sizes_of_spin_moments_μB": {"Np": 2.58}, "net_spin_moment_μB_per_formula_unit": 3.0}}, "ground_state": {"method": "r²SCAN+U", "program": "dft", "energy_above_hull_meV_per_atom": 86}, "notes_on_the_results": {"notes": ["The lowest orders that were compared lie within 1 meV per magnetic atom of each other, so in this method the crystal would order only below about 10 K, if at all, unless other pairs of spins couple more strongly.", "The magnetic order is undecided, since the lowest states are too close to rank with confidence. One of them has opposed spins and no net moment, and the values are for another.", "The electrons with a U may settle in several states, and this is the lowest that a search found in this cell. A run that starts from free atoms' orbitals, with high parallel spins, ends instead in a metal. That lies 110 meV per atom above the lowest state that a search of the orbitals finds, with both on a starting guess that a learned potential had relaxed and DFT hadn't."]}}